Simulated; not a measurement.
{"formula": "SrCaNI", "space_group": "R3m", "property": "relaxed structure and formation energy", "method": {"name": "r²SCAN+rVV10", "program": "dft"}, "notes": ["A learned potential took the relaxation's first steps, and DFT finished it. No distortion of lower symmetry was looked for, except any that an order of spins or orbitals brings, so the crystal may be unstable against one.", "The values with spin–orbit coupling rest on a further run, with no atom moved. All the others leave it out.", "The hull is built from a list of measured and predicted phases of these elements, in the same method. Most of those were relaxed by a learned potential and then loosely by DFT, which in a few left the potential's cell as it was.", "Our list of phases has no other structure of this formula, so none was compared.", "The gap in r²SCAN+rVV10 is typically 20 to 30% too narrow, by our tests."], "structure": {"cell": {"a": 3.889, "c": 22.394}, "sites": [["Sr", "3a", 0, 0, 0], ["Ca", "3a", 0, 0, 0.4453], ["N", "3a", 0, 0, 0.7264], ["I", "3a", 0, 0, 0.2185]], "relaxed_in": "r²SCAN+rVV10", "before_relaxation": {"source": "a calculated one from the Alexandria database", "space_group": "R3m", "cell": {"a": 3.925, "c": 22.741}, "sites": [["Sr", "3a", 0, 0, 0], ["Ca", "3a", 0, 0, 0.4444], ["N", "3a", 0, 0, 0.7258], ["I", "3a", 0, 0, 0.2181]]}}, "values": {"formation_energy_eV_per_atom": -1.374, "energy_above_hull_meV_per_atom": 14, "cohesive_energy_eV_per_atom": 3.98, "band_gap_eV": 2.45, "gap_is_direct": false, "least_direct_gap_eV": 2.48, "density_g_per_cm3": 4.56, "volume_Å3_per_atom": 24.44, "magnetic_order": "none", "formation_energy_with_spin_orbit_eV_per_atom": -1.367, "band_gap_with_spin_orbit_eV": 2.44, "least_direct_gap_with_spin_orbit_eV": 2.46, "dimensions_of_bonding": 3, "is_polar": true, "nearest_neighbours_Å": {"Ca–N": 2.53, "Sr–N": 2.61, "Ca–I": 3.28}, "neighbours": {"Sr": "3 N at 2.61 Å, 3 Ca at 3.37 Å and 3 I at 3.41 Å [SrN₃I₃ octahedron, angles 69 to 96°]", "Ca": "3 N at 2.53 Å and 3 I at 3.28 Å [CaN₃I₃ octahedron, angles 73 to 100°]", "N": "3 Ca at 2.53 Å and 3 Sr at 2.61 Å", "I": "3 Ca at 3.28 Å and 3 Sr at 3.41 Å"}, "shortest_distances_of_other_pairs_Å": {"Sr–Sr": 3.89, "Ca–Ca": 3.89}, "lowest_mixture_of_other_formulas": [{"formula": "Ca2NI", "space_group": "P6_3/mmc", "share_of_atoms": 0.5, "formation_energy_eV_per_atom": -1.426, "structure_is_from": "the Materials Project"}, {"formula": "Sr2NI", "space_group": "R-3m", "share_of_atoms": 0.5, "formation_energy_eV_per_atom": -1.35, "structure_is_from": "the Materials Project"}], "energy_above_that_mixture_meV_per_atom": 14}, "notes_on_the_results": {"notes": ["Through its 3 N and 3 I, Sr shares edges with 6 Sr and 6 Ca, and corners with 6 Ca. Through its 3 N and 3 I, Ca shares edges with 6 Sr and 6 Ca, and corners with 6 Sr.", "The formation energy is relative to fcc Sr (ferromagnetic in r²SCAN+rVV10, unlike the real metal; the moments lower that metal by about 8 meV per Sr atom), fcc Ca, N₂ molecules and solid I₂.", "No moments survive from a start with parallel spins.", "The band gap is indirect, from a point near k = (0.3, 0.3, 1.5) to the zone-boundary point k = (0, 0.5, 1). The least direct gap lies at the zone-boundary point k = (0, 0.5, 1). Here k is in the reciprocal axes of the conventional cell."], "on_the_method": {"known_error": "On compounds with a large volume per atom in our tests, it missed measured formation enthalpies by 0.06 eV per atom and volumes by 1.7% on average. Its competing phases and elements may have used any of our builds. Put on one zero, their energies agreed within 0.13 meV per atom in nine of ten, but about one magnetic run in fifty ended in another state."}}, "run_times": {"relaxation_and_ground_state": ["The learned potential PET-MAD, first guess at the structure, which DFT may not use (4 atoms): 13 s on 4 vCPUs (Intel Xeon).", "r²SCAN+rVV10 single point, 3 runs (4 atoms): from 4 s (100 k-points, spin-polarised) to 5 s (400 k-points) on 4 vCPUs, summing to 13 s.", "r²SCAN+rVV10 relaxation (4 atoms, 100 k-points, 5 steps): 10 s on 4 vCPUs (Intel Xeon).", "r²SCAN+rVV10 single point with band energies, 3 runs (4 atoms, 100 k-points): from 5 s (bands at 29 k-points) to 10 s (bands at 81 k-points) on 4 vCPUs, summing to 22 s.", "r²SCAN+rVV10+SOC single point with band energies (4 atoms, 64 k-points, bands at 10 k-points): 11 s on 4 vCPUs (Intel Xeon).", "Together these used 4.6 vCPU-minutes."]}}